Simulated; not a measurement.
{"formula": "Sn4As3", "space_group": "R-3m", "property": "relaxed structure and ground state", "method": {"name": "r²SCAN+D4", "program": "dft", "in_general": "The crystal is relaxed with density functional theory in a plane-wave PAW code, using r²SCAN+D4, with spin. That is r²SCAN, a meta-GGA functional, with the D4 correction for dispersion forces. DFT starts from a learned potential's guess (PET-MAD or PET-OMat) where that lies near the starting structure, and from the starting structure too where the guess goes far. A few collinear magnetic orders are tried wherever a moment survives, and the relaxation keeps the starting symmetry unless such an order lowers it. All this is at 0 K, for perfectly ordered crystals, without zero-point energy, spin–orbit coupling or a Hubbard U. D4 adds an attraction between pairs of atoms, whose strength goes by their elements, their numbers of neighbours and their estimated charges, and a term for triples. For many elements the pairs' strength can change abruptly with the number of neighbours, which put steps of up to 40 meV per atom in the energies of their measured crystals as we scaled the cells. Such steps turned up with Be, Na, Mg, K, Ca, Cr, Mn, Fe, Co, Ni, Rb, Sr, Tc, Ru, Pd, In, Sn, Cs, Ba, Eu, Re, Os, Tl and Pb, though seldom with some of them. Smaller ones, of up to about 7 meV per atom, also turned up with some of the other elements, most often Mo and W.", "caveats": ["Grey tin, the reference for Sn, really lies about 0.02 eV per atom below white tin, the metal (Mehl et al., arXiv:2010.07168), and r²SCAN makes that 0.13. So a metal's formation energy can be about 0.1 eV too high for each Sn atom, as our fit to measured intermetallics also finds, with a wide scatter. That changes its energy above competing phases only as far as elemental Sn is one of those competing phases."]}, "notes": ["Grey tin, the reference for Sn, really lies about 0.02 eV per atom below white tin, the metal (Mehl et al., arXiv:2010.07168), and r²SCAN makes that 0.13. So a metal's formation energy can be about 0.1 eV too high for each Sn atom, as our fit to measured intermetallics also finds, with a wide scatter. That changes its energy above competing phases only as far as elemental Sn is one of those competing phases.", "The dispersion term of r²SCAN+D4 can change abruptly with an atom's number of neighbours. As we scaled measured crystals' cells, this put steps of up to 7 meV per atom in the energies of some with Sn. We didn't check this crystal or its elements' references for such a step. One could make its cell and energy wrong."], "values": {"volume_Å3_per_atom": 24.98, "density_g_per_cm3": 6.64, "formation_energy_eV_per_atom": -0.074, "band_gap_eV": 0.0, "magnetic_order": "none"}, "structure": {"cell": {"a": 4.093, "c": 36.153}, "sites": [["Sn", "6c", 0, 0, 0.1355], ["Sn", "6c", 0, 0, 0.2891], ["As", "3a", 0, 0, 0], ["As", "6c", 0, 0, 0.4297]], "relaxed_in": "r²SCAN+D4", "starting_structure": "a calculated one from the Materials Project", "before_relaxation": {"space_group": "R-3m", "cell": {"a": 4.113, "c": 36.492}, "sites": [["Sn", "6c", 0, 0, 0.1352], ["Sn", "6c", 0, 0, 0.2891], ["As", "3a", 0, 0, 0], ["As", "6c", 0, 0, 0.43]]}}, "measured": ["Measured at an unlisted temperature: a = 4.083 Å and c = 36.002 Å (Philosophical Magazine, Serie 7 20, 913, 1935; COD 1010003). Cells that old were often given in kX units, and so may be 0.2% too short. The relaxed volume is 0.9% larger. Only the cell is compared, since that entry's coordinates are uncertain."], "notes_on_the_results": {"notes": ["Relaxed Sn₄As₃: space group R-3m, 7 atoms in the primitive cell, 24.98 Å³ per atom, 6.64 g/cm³", "Neighbours: Sn1 has 3 As at 2.75 Å and 3 Sn at 3.26 Å. Sn2 has 6 As (3 at 2.85 and 3 at 3.02 Å) [SnAs₆ octahedron, angles 85 to 92°]. As1 has 6 Sn at 2.85 Å. As2 has 6 Sn (3 at 2.75 and 3 at 3.02 Å).", "Formation energy: −0.074 eV per atom, from grey Sn (space group Fd-3m) and grey As (space group R-3m).", "Magnetism: no moments survive from a start with parallel spins.", "Band gap (r²SCAN+D4): none, so it is a metal. The density of states at the Fermi level, averaged over about 0.1 eV, is 0.26 per eV per atom."]}, "run_times": {"this_calculation": ["The learned potential PET-MAD, first guess at the structure, which DFT may not use (7 atoms): 8 s on 4 vCPUs (AMD EPYC).", "r²SCAN+D4 single point, 3 runs (7 atoms): from 5 s (196 k-points, light settings) to 26 s (64 k-points, spin-polarised) on 4 vCPUs (Intel Xeon), summing to 39 s.", "r²SCAN+D4 relaxation (7 atoms, 256 k-points, 6 steps): 16 s on 4 vCPUs (Intel Xeon).", "r²SCAN+D4 relaxation (7 atoms, 675 k-points, 5 steps): 8 s on 16 vCPUs (AMD EPYC).", "r²SCAN+D4 single point with band energies (7 atoms, 338 k-points, bands at 140 k-points): 14 s on 4 vCPUs (Intel Xeon).", "Together these used 7.3 vCPU-minutes."]}}